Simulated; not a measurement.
{"formula": "Y3CoIn3Sn2", "space_group": "P-62m", "property": "Mössbauer parameters", "of": {"nucleus": "119Sn"}, "method": {"name": "r²SCAN", "program": "dft", "known_error": "In our tests its isomer shifts missed 27 measured ones by 0.12 mm/s on average, and its splittings were typically a quarter off, and too large for tin(II)."}, "notes": ["The parameters are for atoms at rest. Velocities are for the γ ray of 23.87 keV. The splitting has the sign of eQVzz, for the excited level's tabulated quadrupole moment Q of −132 mb (Stone, IAEA, INDC(NDS)-0833, 2021).", "The hyperfine field rests on the calculated magnetic order, leaves out its orbital and dipolar parts, and isn't given as a value. At Sb in Pd₂MnSb it was 15% too large (Phys. Rev. C 13, OSTI 7362589).", "The isomer shift is against CaSnO₃ or SnO₂, from the density at the nucleus by a straight line that is fitted to the measured shifts of 27 sites. How well it ranks similar crystals hasn't been tested.", "Spin–orbit coupling is left out, which can move the gradients at and beside In and Sn. In our tests it moved some heavy elements' by next to nothing, and Bi's in Bi₂Se₃ by over half.", "The gradients are those of the magnetic state, whose order, uneven filling of the orbitals or slight distortion can give a site a gradient or an asymmetry that the structure's symmetry forbids.", "The remaining notes are on the crystal's structure and ground state.", "r²SCAN puts the magnetic metals Cr, Fe and Co too low in energy beside many of their compounds, so one that has been made can seem unstable, most of all where that element is among its competing phases.", "r²SCAN can give a metal moments that are too large, or that the real one lacks, and can choose the wrong order."], "values": {"sites": {"Sn": {"isomer_shift_mm_per_s": 1.8, "quadrupole_splitting_mm_per_s": 1.18, "Vzz_1e21_V_per_m2": -14.2, "asymmetry": 0, "Vzz_axis": "along c", "contact_hyperfine_field_T": null}}}, "structure": {"cell": {"a": 7.554, "c": 4.331}, "sites": [["Y", "3f", 0.3839, 0, 0], ["Co", "1a", 0, 0, 0], ["In", "3g", 0.7675, 0, 0.5], ["Sn", "2d", "1/3", "2/3", 0.5]], "relaxed_in": "r²SCAN", "starting_structure": "a calculated one from the Alexandria database"}, "ground_state": {"method": "r²SCAN", "program": "dft", "energy_above_hull_meV_per_atom": 24, "magnetic_order": "antiferromagnetic"}, "notes_on_the_results": {"notes": ["At Sn the calculation gives a contact hyperfine field of zero.", "By Löwdin's projections, Sn's valence shell holds 1.27 s and 3.09 p electrons, of which the p orbital along the axis of Vzz holds 1.17 electrons, and the two across it 0.96 each on average. These counts move charge from anions to cations, so they compare only between sites with like neighbours, and to about 0.03 electron. In our tests such counts followed large changes of a gradient, but not always those of about 10%. In a few test crystals an s electron was worth about +3.6 mm/s of shift, and a p electron −0.4."]}, "run_times": {"this_property": ["r²SCAN single point with electric field gradients, 2 runs (18 atoms, spin-polarised): 64 s (294 k-points) and 66 s (648 k-points) on 16 vCPUs (AMD EPYC).", "r²SCAN single point (18 atoms, 288 k-points, spin-polarised): 73 s on 16 vCPUs (AMD EPYC).", "Together these used 54 vCPU-minutes."]}}